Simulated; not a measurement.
{"formula": "Ti7O13", "space_group": "P-1", "property": "orbital make-up of the electronic states", "method": {"name": "r²SCAN+U (U = 1.4 eV on Ti), with Löwdin's projections of the states", "program": "our DFT code", "known_error": "In our tests on eleven compounds of Cr to Ni, VASP's U, which acts on other orbitals than our DFT code's, gave the d states 1 to 9 points more of the valence edge, in one made the lowest empty state another band's, and moved the d states' centre up by up to 0.4 eV and the anion's p down by up to 0.6 in the five where those were compared, while another choice of orbitals often changes a share by 10 to 60% of itself."}, "notes": ["Our DFT code projects the states on free atoms' orbitals, made orthogonal by Löwdin's method, and our own script averages over energy, so counts and shares are approximate.", "A shell's centre is the mean energy of the middle 80% of its filled states, over all its element's atoms, and its marks are the means around their 10% and 90% points. Its count includes its share of the bonds, so a formally empty shell has one too.", "What a shell has below the lowest energy that is counted, as in the 2s bands of N, O and F, is left out, so its count can be short.", "Energies are from the valence-band top, and states are counted down to −12 eV. A shell may have gaps between its marks, so its centre is a mean and needn't be a level. Weight in a distant band can pull a mark far out, and the centre too.", "The U lowers the filled states of the shell that it acts on and raises the empty ones, so these figures depend on its size.", "The shares of the highest filled and the lowest empty state are means over any states that are degenerate with them. Those within 0.3 eV can differ, since a flatter band nearby can outweigh that state.", "The rest of the states lies in shells that aren't named, such as most elements' outer s, or in no orbital, as between the atoms. Most metals' empty p shells aren't projected on, so their neighbours' counts and shares take in part of that weight.", "The remaining notes are on the crystal's structure and ground state.", "r²SCAN+U can choose the wrong magnetic order, or give one to a crystal that really has none.", "A U can give moments to a compound with one d electron that really has none, as it does the metal SrVO₃, and VO₂, whose ions really pair."], "caution": "The crystal's structure or ground state is in some doubt; see the notes after the results.", "values": {"filled_shells": {"Ti 3d": {"electrons_per_atom": 1.9, "centre_eV": -5.3, "lower_mark_eV": -7.0, "upper_mark_eV": -1.2}, "O 2p": {"electrons_per_atom": 4.9, "centre_eV": -5.03, "lower_mark_eV": -6.9, "upper_mark_eV": -3.3}}, "shares_within_0.3_eV_of_the_valence_band_top_percent": {"Ti 3d": 86, "O 2p": 12, "the rest": 2}, "shares_within_0.3_eV_of_the_conduction_band_bottom_percent": {"Ti 3d": 93, "O 2p": 5, "the rest": 2}, "shares_of_the_highest_filled_state_percent": {"Ti 3d": 83, "O 2p": 15, "the rest": 2}, "shares_of_the_lowest_empty_state_percent": {"Ti 3d": 96, "O 2p": 3, "the rest": 1}, "other_spins_edge_below_the_valence_band_top_eV": 0.17, "other_spins_edge_above_the_conduction_band_bottom_eV": 0.06, "top_and_bottom_have_opposite_spins": false}, "structure": {"cell": {"a": 5.586, "b": 7.147, "c": 11.329, "alpha": 83.6, "beta": 89.4, "gamma": 71.47}, "sites": [["Ti", "1a", 0, 0, 0], ["Ti", "1c", 0, 0.5, 0], ["Ti", "2i", 0.2062, 0.2871, 0.5573], ["Ti", "2i", 0.2132, 0.7856, 0.5538], ["Ti", "2i", 0.2094, 0.4918, 0.2948], ["Ti", "2i", 0.2149, 0.9963, 0.292], ["Ti", "2i", 0.3902, 0.2595, 0.8536], ["Ti", "2i", 0.3901, 0.7607, 0.8574], ["O", "2i", 0.0406, 0.4186, 0.8274], ["O", "2i", 0.0467, 0.5775, 0.5909], ["O", "2i", 0.1184, 0.7256, 0.9443], ["O", "2i", 0.1319, 0.7357, 0.3773], ["O", "2i", 0.149, 0.8674, 0.7054], ["O", "2i", 0.2031, 0.0415, 0.4697], ["O", "2i", 0.2418, 0.9047, 0.1419], ["O", "2i", 0.291, 0.0273, 0.8944], ["O", "2i", 0.3153, 0.217, 0.2487], ["O", "2i", 0.3725, 0.3261, 0.011], ["O", "2i", 0.4373, 0.1845, 0.6858], ["O", "2i", 0.4528, 0.3464, 0.44], ["O", "2i", 0.5083, 0.4955, 0.7955]], "relaxed_in": "r²SCAN+U (U = 1.4 eV on Ti)", "starting_structure": "a measured one from the Crystallography Open Database"}, "ground_state": {"method": "r²SCAN+U", "program": "our DFT code", "energy_above_hull_meV_per_atom": 1, "magnetic_order": "ferrimagnetic", "kind_of_order_is_decided_in_this_method": false}, "notes_on_the_results": {"notes": ["The remaining notes are on the crystal's structure and ground state.", "The magnetic order is undecided, since the lowest states are too close to rank with confidence.", "The electrons with a U may settle in several states, and this is the lowest that a search found in this cell."]}, "run_times": {"this_property": ["Our DFT code, r²SCAN+U single point with density of states (40 atoms, 90 k-points, 495-point k-mesh for the density of states, spin-polarised): 11 min on 16 vCPUs (AMD EPYC)."]}}